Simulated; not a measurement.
{"formula": "PdTeO3", "space_group": "C2/m", "property": "relaxed structure and formation energy", "method": {"name": "r²SCAN+rVV10", "program": "our DFT code", "known_error": "On layered crystals in our tests, it missed measured formation enthalpies by 0.08 eV per atom and volumes by 1.9% on average. Its competing phases and elements may have used any of our builds. Put on one zero, their energies agreed within 0.13 meV per atom in nine of ten, but about one magnetic run in fifty ended in another state."}, "notes": ["The values with spin–orbit coupling rest on a further run, with no atom moved. All the others leave it out. In our tests on six compounds, our DFT code and VASP differed by 0.01 eV per atom on average in the coupling's effect on the formation energy.", "The hull is built from a list of measured and predicted phases of these elements, in the same method. Most of those were relaxed by a learned potential and then loosely by DFT, which in a few left the potential's cell as it was.", "In our tests the cohesive energies of 22 transition metals missed by 0.4 eV per atom on average, and a compound carries its elements' errors in proportion.", "A label such as O1 counts that element's sites, in the structure's order.", "In our tests on compounds of Rh, Ir, Pd, Pt or Au with oxygen or a halogen, the gap in r²SCAN+rVV10 was typically 30 to 50% narrower than HSE06's, which may itself be too wide."], "structure": {"cell": {"a": 8.46, "b": 6.987, "c": 5.931, "beta": 130.11}, "sites": [["Pd", "4e", 0.25, 0.25, 0], ["Te", "4i", 0.2496, 0, 0.5001], ["O", "4i", 0.2911, 0, 0.2092], ["O", "8j", 0.0527, 0.2038, 0.3116]], "relaxed_in": "r²SCAN+rVV10", "before_relaxation": {"source": "a calculated one from the Alexandria database", "space_group": "C2/m", "cell": {"a": 8.539, "b": 7.133, "c": 6.423, "beta": 129.16}, "sites": [["Pd", "4e", 0.25, 0.25, 0], ["Te", "4i", 0.2331, 0, 0.4544], ["O", "4i", 0.2804, 0, 0.1864], ["O", "8j", 0.047, 0.2063, 0.3035]]}}, "values": {"formation_energy_eV_per_atom": -0.842, "energy_above_hull_meV_per_atom": 75, "cohesive_energy_eV_per_atom": 3.94, "band_gap_eV": 1.29, "gap_is_direct": false, "least_direct_gap_eV": 1.4, "density_g_per_cm3": 6.99, "volume_Å3_per_atom": 13.4, "magnetic_order": "none", "formation_energy_with_spin_orbit_eV_per_atom": -0.832, "band_gap_with_spin_orbit_eV": 1.24, "least_direct_gap_with_spin_orbit_eV": 1.37, "dimensions_of_bonding": 3, "is_polar": false, "nearest_neighbours_Å": {"Te–O": 1.91, "Pd–O": 1.99}, "neighbours": {"Pd": "4 O (2 at 1.99 and 2 at 2.04 Å) [PdO₄ square]", "Te": "5 O (2 at 1.91, 1 at 1.97 and 2 at 2.43 Å) [TeO₃ trigonal pyramid]", "O1": "1 Te at 1.97 Å and 2 Pd at 2.04 Å", "O2": "2 Te at 1.91 and 2.43 Å and 1 Pd at 1.99 Å"}, "shortest_distances_of_other_pairs_Å": {"Pd–Pd": 3.49}, "lowest_mixture_of_other_formulas": [{"formula": "TeO2", "space_group": "P4_32_12", "share_of_atoms": 0.6, "formation_energy_eV_per_atom": -1.121, "structure_is_from": "the Materials Project"}, {"formula": "PdO", "space_group": "P4_2/mmc", "share_of_atoms": 0.4, "formation_energy_eV_per_atom": -0.611, "structure_is_from": "the Materials Project"}], "energy_above_that_mixture_meV_per_atom": 75}, "notes_on_the_results": {"notes": ["DFT reaches this structure both by itself and after a learned potential has taken the relaxation's first steps. No distortion of lower symmetry was looked for, except any that an order of spins or orbitals brings, so the crystal may be unstable against one.", "Through its 4 O, Pd shares corners with 2 Pd (Pd–O–Pd 118°) and 6 Te. Through its 5 O, Te shares edges with 2 Te, and corners with 6 Pd.", "The strongest bonds, judged by their lengths, form a three-dimensional network, which would be layers without the Te–O bonds of 2.43 Å or more.", "The formation energy is relative to fcc Pd (ferromagnetic in r²SCAN+rVV10, unlike the real metal; the moments lower that metal by about 10 meV per Pd atom), trigonal Te and O₂ molecules.", "Another structure of this formula, one built by analogy with a form of PdSeO₃, in space group P2_1/m, lies 4 meV per atom below the crystal, which counts as a tie, and its volume is about 13% larger.", "No moments survive from a start with parallel spins.", "The band gap is indirect, from the zone-boundary point k = (1, 0, −0.5) to a point near k = (0.76, 0, −0.67). The least direct gap lies at a point near k = (0, 0.9, 0). Here k is in the reciprocal axes of the conventional cell."]}, "run_times": {"relaxation_and_ground_state": ["The learned potential PET-MAD, first guess at the structure, which DFT may not use (10 atoms): 11 s on 4 vCPUs (AMD EPYC).", "Our DFT code, r²SCAN+rVV10 single point, 4 runs (10 atoms): from 8 s (45 k-points) to 16 s (294 k-points) on 4 vCPUs (AMD EPYC), summing to 48 s.", "Our DFT code, r²SCAN+rVV10 relaxation, 3 runs (10 atoms): from 8 s (45 k-points, 2 steps) to 20 s (36 k-points, 9 steps) on 4 vCPUs (AMD EPYC), summing to 44 s.", "Our DFT code, r²SCAN+rVV10 single point with band energies (10 atoms, 72 k-points, bands at 146 k-points): 6 s on 16 vCPUs (AMD EPYC).", "Our DFT code, r²SCAN+rVV10 single point with band energies, 2 runs (10 atoms, 72 k-points): 8 s (bands at 15 k-points) and 16 s (bands at 54 k-points) on 4 vCPUs (AMD EPYC).", "Our DFT code, r²SCAN+rVV10+SOC single point with band energies (10 atoms, 45 k-points, bands at 12 k-points): 6 s on 16 vCPUs (AMD EPYC).", "Together these used 12 vCPU-minutes."]}}